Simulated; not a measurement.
{"series": "Crystals of Ir and Si", "what_changes": "the composition, and with it the structure", "about": "These values are gathered from the members' own records, and the series may have further members that aren't given here. A pair of members is compared in the methods that have both. The methods disagree on it if two put it in opposite orders, each by more than any stated margin, and it's otherwise too close to tell if one is within that margin. Signs are counted likewise. A percentage is null where the mean size is within the margin. Agreement between methods doesn't show that they're right.", "quantities": [{"quantity": "the static energy of formation from the elements, in eV an atom", "methods_and_checks": ["Plane-wave PAW DFT, with no Hubbard U or spin–orbit coupling. rev-vdW-DF2 made the structures, and the other functionals are single points on those. Each energy had a search for lower electronic states, and is extrapolated to no smearing. optB88-vdW is close kin to rev-vdW-DF2, so their agreement shows little, and RPBE has no dispersion, which leaves layered and molecular crystals strained or unbound. Against 26 measured enthalpies of formation of silicides and aluminides, the mean absolute error was 0.032 eV an atom (5.9% of the mean size) in rev-vdW-DF2, 0.046 (8.6%) in r²SCAN+rVV10, 0.049 (9.1%) in optB88-vdW and 0.026 (4.8%) in RPBE. In rev-vdW-DF2, 226 differences between them of over 0.1 eV an atom (0.29 on average) were 15% off, and 100% had the right sign. So rev-vdW-DF2 met our pass mark (0.07 eV an atom and 15%, with differences under 50% off and 85% right in sign). Other solids weren't checked."], "members": [{"member": "Ir3Si in I4/mcm (140)", "rev-vdW-DF2": -0.35, "r²SCAN+rVV10": -0.395, "optB88-vdW": -0.314, "RPBE": -0.366}, {"member": "Ir2Si in Pnma (62)", "rev-vdW-DF2": -0.436, "r²SCAN+rVV10": -0.491, "optB88-vdW": -0.388, "RPBE": -0.454}, {"member": "IrSi in Pnma (62)", "rev-vdW-DF2": -0.644, "r²SCAN+rVV10": -0.721, "optB88-vdW": -0.602, "RPBE": -0.665}, {"member": "Ir4Si5 in P2_1/m (11)", "rev-vdW-DF2": -0.625, "r²SCAN+rVV10": -0.705, "optB88-vdW": -0.581, "RPBE": -0.65}, {"member": "Ir3Si4 in Pnma (62)", "rev-vdW-DF2": -0.615, "r²SCAN+rVV10": -0.695, "optB88-vdW": -0.567, "RPBE": -0.641}, {"member": "Ir3Si5 in P2_1/c (14)", "rev-vdW-DF2": -0.579, "r²SCAN+rVV10": -0.657, "optB88-vdW": -0.524, "RPBE": -0.602}], "agreement": {"margin": 0.01, "all methods": {"on_each_member's_sign": {"agree": 6, "disagree": 0}, "on_each_pair's_order": {"agree": 14, "disagree": 0, "too_close_to_tell": 1}}, "r²SCAN+rVV10 against rev-vdW-DF2": {"on_each_member's_sign": {"agree": 6, "disagree": 0}, "on_each_pair's_order": {"agree": 14, "disagree": 0, "too_close_to_tell": 1}, "mean_difference": -0.0692, "mean_absolute_difference_as_percent_of_the_mean_size": 12.8, "mean_absolute_difference_in_changes_between_members_as_percent_of_their_mean_size": 12.1}, "optB88-vdW against rev-vdW-DF2": {"on_each_member's_sign": {"agree": 6, "disagree": 0}, "on_each_pair's_order": {"agree": 14, "disagree": 0, "too_close_to_tell": 1}, "mean_difference": 0.0455, "mean_absolute_difference_as_percent_of_the_mean_size": 8.4, "mean_absolute_difference_in_changes_between_members_as_percent_of_their_mean_size": 5.6}, "RPBE against rev-vdW-DF2": {"on_each_member's_sign": {"agree": 6, "disagree": 0}, "on_each_pair's_order": {"agree": 14, "disagree": 0, "too_close_to_tell": 1}, "mean_difference": -0.0215, "mean_absolute_difference_as_percent_of_the_mean_size": 4.0, "mean_absolute_difference_in_changes_between_members_as_percent_of_their_mean_size": 3.5}}}]}